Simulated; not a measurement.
{"formula": "IrBi3", "space_group": "Im-3", "property": "orbital make-up of the electronic states", "method": {"name": "r²SCAN+rVV10, with Löwdin's projections of the states", "program": "our DFT code", "known_error": "In our tests on 61 crystals, our DFT code and VASP agreed within 0.05 eV on a centre and 1 point on a share nine times in ten, but another choice of orbitals often changes a share by 10 to 60% of itself, and typically moves a centre by 0.1 eV, or by 0.3 for an early metal's d and 0.7 for a metal's p."}, "notes": ["Our DFT code projects the states on free atoms' orbitals, made orthogonal by Löwdin's method, and our own script averages over energy, so counts and shares are approximate.", "A shell's centre is the mean energy of the middle 80% of its filled states, over all its element's atoms, and its marks are the means around their 10% and 90% points. Its count includes its share of the bonds, so a formally empty shell has one too.", "Energies are from the Fermi level, and states are counted down to −12 eV, or −17 for Bi 6s and Bi 6p. A shell may have gaps between its marks, so its centre is a mean and needn't be a level. Weight in a distant band can pull a mark far out, and the centre too.", "Densities of states are of both spins, and are converged to about 5%, except beside narrow peaks and in dips. Those at the Fermi level are averaged over about 0.1 eV, so beside a steep edge they take in its tail.", "The rest of the states lies in shells that aren't named, such as most elements' outer s, or in no orbital, as between the atoms. Most metals' empty p shells aren't projected on, so their neighbours' counts and shares take in part of that weight.", "These states are calculated without spin–orbit coupling, which would split Bi 6p and Ir 5d."], "caution": "The crystal's structure or ground state is in some doubt; see the notes after the results.", "values": {"filled_shells": {"Ir 5d": {"electrons_per_atom": 8.2, "centre_eV": -2.52, "lower_mark_eV": -4.3, "upper_mark_eV": -1.0}, "Bi 6s": {"electrons_per_atom": 1.8, "centre_eV": -10.82, "lower_mark_eV": -12.4, "upper_mark_eV": -7.0}, "Bi 6p": {"electrons_per_atom": 3.1, "centre_eV": -2.74, "lower_mark_eV": -6.4, "upper_mark_eV": -0.5}}, "states_at_the_fermi_level_per_eV_per_atom": 0.043, "mean_states_per_eV_per_atom_in_ranges_from_the_fermi_level": {"−1.5 to 0 eV": 0.8, "−0.3 to 0 eV": null, "0 to 0.3 eV": 0.018, "0 to 1.5 eV": 0.31}, "shares_at_the_fermi_level_percent": {"Bi 6p": 79, "Ir 5d": 13, "Bi 6s": 3, "the rest": 5}, "states_at_the_fermi_level_per_eV_per_atom_of_its_element": {"Ir 5d": 0.022, "Bi 6s": 0.002, "Bi 6p": 0.046}}, "structure": {"cell": {"a": 9.68}, "sites": [["Ir", "8c", 0.25, 0.25, 0.25], ["Bi", "24g", 0, 0.1564, 0.3364]], "relaxed_in": "r²SCAN+rVV10", "starting_structure": "a calculated one, made by putting other elements into a structure from the Materials Project or the Crystallography Open Database and relaxing it with the learned potential PET-OMat"}, "ground_state": {"method": "r²SCAN+rVV10", "program": "our DFT code", "energy_above_hull_meV_per_atom": 0, "magnetic_order": "none"}, "notes_on_the_results": {"notes": ["No value is given for the mean density of states from −0.3 to 0 eV, since the k-mesh may be too coarse for it.", "Within 1.5 eV of the Fermi level the density of states, per eV and atom and averaged over about 0.1 eV, is highest (1.12) at −1.15 eV. Within 1.5 eV of the Fermi level it is lowest (0.016) at +0.15 eV.", "The remaining notes are on the crystal's structure and ground state.", "The ground state's bands, in r²SCAN+rVV10, touch or overlap only slightly, and that functional can close a real gap."]}, "run_times": {"this_property": ["Our DFT code, r²SCAN+rVV10 single point with density of states (16 atoms, 5×5×5 k-mesh, 10×10×10 k-mesh for the density of states): 71 s on 16 vCPUs (Intel Xeon)."]}}